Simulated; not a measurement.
{"material": "amorphous Si₅₆Al₃₇Zr₇ oxynitride with 6% N", "nominal_atomic_percent": {"Al": 13.4, "N": 3.83, "O": 59.97, "Si": 20.27, "Zr": 2.53}, "how_its_cells_were_made": "The learned potential PET-MAD-S 1.6 cooled 6 melts of about 100 atoms (starting temperature 3700 to 4300 K) at 82 to 95 K/ps, with its pressure corrected to DFT's, to 45% of their starting temperature, and then to 300 K in a few ps. VASP, in r²SCAN+rVV10 without spin, then relaxed each glass's atoms and volume at 0 K. Springs kept the hot anions from pairing. So fast a quench leaves more disorder than a real glass has, and the composition may really crystallise or unmix.", "cells": 6, "density": {"method": "The volume that VASP's r²SCAN+rVV10 gave after the learned potential's quench.", "known_error": "It was 4% from the measured density (root mean square) in 45 oxide glasses and dense films.", "g_per_cm3": 2.87}, "thermal_conductivity": {"method": "Calculated by the harmonic theory of Allen and Feldman, in r²SCAN+rVV10 without spin, by our plane-wave PAW DFT code. That relaxed each cell's atoms again at its volume, to 0.003 eV/Å, and found its force constants by perturbation theory, at 500 eV and Γ. They were interpolated to 4×4×4 wavevectors, with the long-ranged forces of the Born charges. A mode's diffusivity sums its couplings to the others by the heat flux, and we gave that sum's delta function a Gaussian's standard deviation of 1.5 meV, which is four spacings of the lower half of the modes. The modes have Bose–Einstein statistics, and the structure is frozen at every temperature. Anharmonicity, the long free paths of sound waves, any electrons' heat and a film's interfaces are left out.", "known_error": "It usually reads low, and it failed its check on films. For about 55 bulk oxide glasses at room temperature, it gave a median 0.8 of the measured value, and 0.65 to 1.1 for eight in ten. About a quarter of those were measured as diffusivities, which we multiplied by our own heat capacities. For 19 oxide and nitride films the median was 0.8 too, but that range was 0.5 to 1.6, and it predicted the changes between one laboratory's films no better than assuming none. In–Zn and In–Ga–Zn oxides read 0.45 to 0.75, and no oxide of Hf or Zr could be checked. Other temperatures are nearly unchecked, and the cold values can be much lower still, as Si₃N₄'s was at 100 K.", "numerical_tests": "In tests on three to fourteen oxide cells each, other k-points, a higher cutoff or HSE06 moved the value at 300 K by under 2%. Twice the atoms moved Al₂O₃'s by 2%, and SiO₂'s by −1 ± 8%. VASP's force constants, with our own sum, agreed within 3% in two cells.", "cautions": ["Some of these results are doubtful; see the notes after them."], "at_300_k_w_per_m_k": 0.97, "its_standard_error_over_the_cells": 0.02, "by_cell_at_300_k_w_per_m_k": {"1": 1.04, "2": 0.981, "3": 0.913, "4": 0.962, "5": 0.911, "6": 1.02}, "thermal_diffusivity_at_300_k_mm2_per_s": 0.478, "by_temperature_w_per_m_k": {"100 K": 0.435, "150 K": 0.635, "200 K": 0.781, "250 K": 0.889, "300 K": 0.97, "400 K": 1.08, "500 K": 1.15, "600 K": 1.19}, "notes_on_the_results": {"cautions": ["In cell 6, some interpolated modes away from Γ are imaginary, and are left out."]}}, "minimum_thermal_conductivity": {"method": "Cahill and Pohl's formula, for comparison, with the speeds of sound from Voigt's averages of VASP's r²SCAN+rVV10 elastic constants. For those a learned potential proposed how the ions follow a strain.", "known_error": "For about 75 oxides and nitrides, the value at 300 K was a median 1.0 times the measured one, and 0.7 to 1.6 for eight in ten. Such cells' Young's moduli average about a fifth under the measured ones, so the speeds are probably a tenth low.", "longitudinal_and_transverse_speeds_km_per_s": [6.43, 3.78], "at_300_k_w_per_m_k": 1.2, "at_high_temperature_w_per_m_k": 1.4}, "thermodynamics": {"method": "Our harmonic sums over the same r²SCAN+rVV10 modes of our DFT code, at constant volume.", "known_error": "They weren't checked against measurements. They leave out anharmonicity, expansion, the glass transition and the configurational entropy.", "heat_capacity_j_per_g_k": {"100 K": 0.234, "150 K": 0.384, "200 K": 0.513, "250 K": 0.62, "300 K": 0.709, "400 K": 0.838, "500 K": 0.923, "600 K": 0.979}, "vibrational_entropy_at_300_k_j_per_k_and_mole_of_atoms": 13.9, "zero_point_energy_mev_per_atom": 97.8}, "vibrations": {"method": "Our sums over the same harmonic r²SCAN+rVV10 modes and Allen–Feldman diffusivities of our DFT code, with the cells pooled. A participation ratio is 1 where all atoms share a mode's energy equally.", "known_error": "They weren't checked against measurements. In four cells of various glasses, VASP's wavenumbers agreed within about 5 cm⁻¹ (root mean square). So small a cell describes the lowest band poorly, and overstates a localised mode's participation ratio.", "columns": ["per cent of the modes", "their mean diffusivity in mm²/s", "per cent of the conductivity at 300 K", "their mean participation ratio at Γ", "per cent of the infrared intensity at Γ, by the Born charges of every cell"], "by_wavenumber_per_cm": {"0 to 100": [4.3, 0.966, 13.8, 0.37, 0.2], "100 to 200": [11.8, 0.652, 24.9, 0.45, 1.1], "200 to 300": [13.4, 0.537, 21.7, 0.47, 2.9], "300 to 400": [13.7, 0.443, 16.3, 0.46, 6.9], "400 to 500": [11.2, 0.366, 9.7, 0.45, 8.7], "500 to 600": [8.4, 0.304, 5.0, 0.36, 7.9], "600 to 700": [7.7, 0.282, 3.5, 0.32, 9.4], "700 to 800": [7.3, 0.233, 2.2, 0.29, 9.9], "800 to 900": [5.5, 0.176, 1.0, 0.17, 12.4], "900 to 1000": [5.4, 0.157, 0.6, 0.13, 13.8], "1000 to 1100": [6.7, 0.217, 0.8, 0.16, 17.4], "1100 to 1200": [4.1, 0.252, 0.4, 0.12, 8.2], "1200 to 1300": [0.7, 0.146, 0.0, 0.05, 1.3]}}, "dielectric_response": {"method": "Perturbation theory in r²SCAN+rVV10 by our DFT code, on a shifted 2×2×2 mesh, with the ions' part from the harmonic modes at Γ. One soft mode can dominate that part in a cell, so these are medians over every cell.", "known_error": "These weren't themselves checked against measurements. In 356 oxide cells both constants were a median 2% above those of a method in VASP, whose static constant erred by about 25% against measured oxides. That one was 1.6 to 1.8 times too high for five of nine films with much La or Zr, and only 0.4 to 0.6 of the four highest measured constants, those of Nb₂O₅, SrTa₂O₆, LaLuO₃ and a bismuth borate.", "electronic_dielectric_constant": 2.66, "static_dielectric_constant": 6.58, "mean_born_charges_e": {"Al": 2.8, "N": -2.08, "O": -1.76, "Si": 3.21, "Zr": 4.4}}, "run_times": ["r²SCAN+rVV10 relaxation, perturbation theory with a field and Allen–Feldman sums in our DFT code, 6 runs (97 to 102 atoms): 347 to 470 s each on 16 vCPUs (AMD EPYC)."]}